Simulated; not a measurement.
{"material": "amorphous SiO₂/largely crystalline HfO₂ with an oxide layer of Mg", "family": "dipole layers between amorphous silica and largely crystalline hafnia", "design": {"dopant": "Mg", "codopant": null, "share": 50}, "added_cations_1e14_per_cm2": {"Mg": 7.26}, "method": "Learned potentials made this structure. NEP89 quenched the two films, and PET-MAD relaxed them, and then, with every mass set to 25 u, melted the middle of the stack at 5000 K, held it at 3200 K for 4.5 ps, cooled it to 1400 K in 9 ps and then to 100 K, and relaxed it. r²SCAN at 500 eV (PAW, Γ point, dipole correction) then relaxed it for up to 12 steps, towards 0.12 eV/Å. Atoms tagged 0 stayed where the potentials put them, and those tagged 2 moved as one body. A threshold shift is the vacuum step of a blank, which is the same stack with a layer of HfO₂, less this stack's.", "check_against_measurements": "This method missed its check: for six elements, differences between mean shifts were 0.32 V off, where 0.25 was allowed and predicting no change gives 0.44. That supports a large change's direction, and not its size. The other quantities are unchecked.", "limits": "There is no silicon channel, gate metal or fixed charge, and the layer was put at the interface by hand. The potentials have no explicit long-range electrostatics. PET-MAD's energies favour large dipoles more than r²SCAN's do, so it probably exaggerates differences between layers. The slab's free faces can set its gap.", "note": "This is one small glass. Its step scatters by about 0.8 V from glass to glass, so only the mean of many is a prediction. A state's shares are as the DFT code divides it among the atoms, and another division would give other shares.", "caution": "Some of these results are doubtful; see the notes after them.", "zero_of_the_shifts": "The blank only adds HfO₂ to HfO₂, which should shift nothing, yet its vacuum step lies 0.26 ± 0.05 V from that of the stack with no layer, for an unknown cause. So the zero of these shifts is unsure by about that much, and those from the blank were mostly more negative than the measured ones.", "threshold_shift_of_all_cells_V": {"mean": -0.404, "standard_error": 0.085, "cells": 128, "mean_from_the_stack_with_no_layer": -0.139}, "r2SCAN": {"vacuum_step_hafnia_less_silica_eV": -0.635, "slab_gap_eV": 4.096, "highest_filled_state_shares": {"O": 0.94, "Si": 0.03, "Hf": 0.0, "Mg": 0.02}, "lowest_empty_state_shares": {"O": 0.39, "Si": 0.0, "Hf": 0.61, "Mg": 0.0}, "threshold_shift_V": -0.991, "largest_force_left_eV_per_angstrom": 0.33, "dopants": {"Mg": {"effective_coordination_number": 4.15, "oxygen_bond_angstrom": 2.004, "share_of_its_oxygens_on_Si": 0.52, "share_of_its_oxygens_on_Hf": 0.63}}, "Si_O_Si_bridges": 42, "oxygens_on_one_Si": 12, "O_O_bonds": 0}, "structure_from_the_learned_potentials": {"cell_angstrom": [10.5, 10.5, 28.0], "elements": "O Si O O O O O O O O O O O Si Si Si O O Si Si O O O O Si Si O Si Si O Si O Si O O O O Si O Si Si O O O Si O O O O O Si O O O O O O O Si O Si O Si O O Si Si Si Si O O O O Hf O O O Hf O O O Hf O O Hf O O Hf Hf O O Hf O O O O Hf O O O O Hf Hf O Hf O Hf Hf O Hf O O O Hf O O Hf O O Hf O O O Hf Hf O Hf O O O O Hf Hf O O Hf O O O O O Hf O O O Mg O O Mg O O O Mg Mg O O Mg Mg Mg Mg", "tags": "1001100011101111001100100000111001101100011111010110100111100001110011001211212221112211222111111221212222212112122211212211211122122112211122211111111111111111", "positions_angstrom": [[7.167, 8.556, 12.396], [8.002, 7.991, 6.074], [7.133, 3.147, 7.445], [7.759, 6.739, 9.626], [1.404, 6.52, 10.837], [8.863, 3.274, 5.537], [6.727, 7.056, 5.687], [1.797, 2.548, 8.524], [10.199, 8.424, 12.164], [4.477, 5.201, 12.807], [0.974, 10.062, 10.467], [3.029, 1.208, 6.61], [9.341, 0.285, 11.932], [6.043, 9.714, 11.981], [9.704, 3.248, 14.84], [1.887, 10.117, 14.271], [7.755, 9.486, 5.412], [6.931, 1.698, 5.188], [4.706, 4.605, 11.372], [2.434, 10.048, 11.265], [6.109, 5.636, 7.82], [7.339, 0.576, 7.548], [0.69, 4.422, 9.584], [2.779, 5.827, 8.426], [5.842, 5.8, 6.233], [6.678, 1.872, 8.315], [9.803, 2.257, 7.993], [6.895, 0.259, 5.99], [4.573, 9.024, 9.55], [1.04, 6.646, 13.441], [0.254, 6.796, 12.093], [10.271, 7.116, 8.205], [10.006, 3.238, 6.674], [2.074, 9.549, 12.773], [5.307, 3.078, 11.541], [5.298, 10.439, 5.992], [5.878, 5.449, 10.561], [6.641, 2.137, 11.401], [10.113, 4.796, 7.12], [2.876, 5.554, 6.826], [8.895, 7.682, 8.864], [7.031, 1.97, 9.846], [8.04, 2.759, 11.967], [5.788, 9.727, 10.349], [10.072, 9.57, 11.034], [9.992, 2.283, 13.514], [8.03, 8.326, 7.659], [3.246, 4.555, 10.611], [1.516, 6.285, 6.241], [4.814, 9.339, 12.891], [9.452, 1.951, 12.013], [4.183, 9.732, 8.158], [6.482, 0.779, 12.229], [0.881, 2.665, 6.025], [4.234, 6.1, 6.102], [9.196, 8.918, 9.851], [3.27, 8.896, 10.47], [3.049, 1.0, 11.182], [2.002, 5.377, 9.839], [3.01, 3.944, 6.632], [10.464, 6.344, 6.781], [6.355, 4.455, 5.418], [4.367, 0.51, 7.195], [9.392, 6.027, 11.815], [10.389, 2.285, 10.704], [6.19, 6.363, 9.236], [2.219, 2.569, 6.944], [7.271, 3.165, 5.832], [0.364, 2.846, 9.242], [5.135, 7.546, 9.19], [9.401, 7.14, 5.775], [5.075, 1.674, 8.098], [6.722, 6.097, 13.97], [9.359, 10.008, 22.384], [2.085, 7.326, 17.011], [0.634, 7.052, 19.222], [5.858, 8.544, 20.991], [9.288, 6.632, 18.57], [2.359, 0.767, 20.804], [2.359, 3.292, 20.992], [7.609, 0.801, 22.76], [5.92, 6.162, 18.472], [4.016, 9.963, 18.317], [9.678, 4.777, 14.39], [7.608, 7.426, 21.28], [4.107, 6.052, 22.752], [3.908, 6.974, 14.509], [4.449, 3.269, 17.574], [2.359, 10.009, 22.385], [4.11, 8.86, 22.812], [9.357, 0.762, 20.801], [5.685, 0.461, 18.67], [7.363, 9.898, 18.195], [8.824, 7.78, 14.938], [2.347, 1.21, 14.124], [4.811, 6.168, 16.812], [7.685, 8.788, 16.402], [4.109, 0.802, 22.755], [2.359, 8.542, 20.993], [7.626, 6.489, 16.957], [5.859, 6.018, 20.799], [2.434, 6.215, 18.634], [4.108, 2.177, 21.285], [9.358, 3.287, 20.996], [5.859, 4.761, 22.381], [7.606, 3.612, 22.81], [4.107, 7.428, 21.282], [2.302, 2.822, 15.291], [7.608, 8.86, 22.807], [3.864, 7.94, 16.185], [4.179, 1.952, 19.214], [0.61, 3.609, 22.81], [9.29, 0.992, 17.13], [5.86, 10.01, 22.384], [9.36, 8.539, 20.992], [0.606, 6.05, 22.76], [9.484, 2.852, 17.984], [4.161, 7.108, 19.158], [9.362, 6.011, 20.8], [2.426, 0.719, 18.611], [2.353, 6.016, 20.802], [4.109, 3.611, 22.81], [0.389, 3.0, 15.949], [9.432, 10.428, 18.712], [0.608, 7.422, 21.286], [0.381, 9.848, 14.811], [8.294, 5.942, 15.122], [2.729, 9.475, 15.506], [0.609, 8.858, 22.812], [7.608, 6.053, 22.752], [5.788, 8.544, 15.863], [2.358, 4.76, 22.384], [7.608, 2.174, 21.286], [9.623, 4.841, 17.904], [2.864, 4.407, 18.147], [0.609, 2.174, 21.284], [5.858, 3.294, 20.99], [9.469, 8.504, 17.59], [5.821, 1.641, 17.11], [7.518, 7.241, 19.261], [5.861, 0.768, 20.803], [9.359, 4.759, 22.384], [0.606, 0.799, 22.756], [0.9, 9.989, 18.28], [8.352, 3.07, 15.756], [5.643, 7.921, 13.864], [4.155, 3.68, 15.609], [2.788, 1.841, 17.039], [0.822, 8.871, 16.572], [5.973, 4.259, 18.381], [7.896, 10.238, 15.125], [7.996, 2.064, 19.109], [2.828, 2.337, 12.44], [7.5, 1.358, 16.09], [0.466, 1.996, 19.089], [2.268, 3.812, 13.578], [9.209, 9.412, 13.816], [7.638, 6.681, 11.893], [2.672, 5.776, 13.405], [4.989, 5.305, 14.818]]}, "structure_after_r2SCAN": {"cell_angstrom": [10.5, 10.5, 28.0], "elements": "O Si O O O O O O O O O O O Si Si Si O O Si Si O O O O Si Si O Si Si O Si O Si O O O O Si O Si Si O O O Si O O O O O Si O O O O O O O Si O Si O Si O O Si Si Si Si O O O O Hf O O O Hf O O O Hf O O Hf O O Hf Hf O O Hf O O O O Hf O O O O Hf Hf O Hf O Hf Hf O Hf O O O Hf O O Hf O O Hf O O O Hf Hf O Hf O O O O Hf Hf O O Hf O O O O O Hf O O O Mg O O Mg O O O Mg Mg O O Mg Mg Mg Mg", "tags": "1001100011101111001100100000111001101100011111010110100111100001110011001211212221112211222111111221212222212112122211212211211122122112211122211111111111111111", "positions_angstrom": [[7.22, 8.41, 12.114], [8.002, 7.991, 6.074], [7.133, 3.147, 7.445], [7.843, 6.674, 9.642], [1.428, 6.455, 10.789], [8.863, 3.274, 5.537], [6.727, 7.056, 5.687], [1.797, 2.548, 8.524], [10.483, 8.353, 12.07], [4.774, 5.297, 12.66], [1.1, 10.072, 10.402], [3.029, 1.208, 6.61], [9.501, 0.164, 11.916], [6.159, 9.643, 11.879], [10.299, 2.909, 14.879], [2.511, 10.056, 14.295], [7.755, 9.486, 5.412], [6.931, 1.698, 5.188], [4.816, 4.536, 11.301], [2.56, 10.091, 11.214], [6.109, 5.636, 7.82], [7.339, 0.576, 7.548], [0.71, 4.385, 9.613], [2.779, 5.827, 8.426], [5.842, 5.8, 6.233], [6.678, 1.872, 8.315], [9.803, 2.257, 7.993], [6.895, 0.259, 5.99], [4.631, 9.013, 9.529], [1.454, 6.623, 13.423], [0.544, 6.771, 12.164], [10.271, 7.116, 8.205], [10.006, 3.238, 6.674], [2.276, 9.623, 12.737], [5.392, 2.984, 11.626], [5.298, 10.439, 5.992], [6.001, 5.213, 10.392], [6.781, 2.083, 11.42], [10.113, 4.796, 7.12], [2.876, 5.554, 6.826], [8.895, 7.682, 8.864], [7.086, 2.038, 9.836], [8.197, 2.649, 12.029], [5.832, 9.79, 10.263], [10.228, 9.512, 10.974], [10.314, 2.045, 13.457], [8.03, 8.326, 7.659], [3.34, 4.515, 10.572], [1.516, 6.285, 6.241], [4.99, 9.301, 12.877], [9.614, 1.818, 12.02], [4.183, 9.732, 8.158], [6.644, 0.69, 12.171], [0.881, 2.665, 6.025], [4.234, 6.1, 6.102], [9.262, 8.892, 9.848], [3.346, 8.873, 10.46], [3.195, 1.029, 11.103], [2.063, 5.3, 9.833], [3.01, 3.944, 6.632], [10.464, 6.344, 6.781], [6.355, 4.455, 5.418], [4.367, 0.51, 7.195], [9.602, 6.017, 12.31], [10.418, 2.199, 10.656], [6.249, 6.314, 9.24], [2.219, 2.569, 6.944], [7.271, 3.165, 5.832], [0.372, 2.817, 9.238], [5.225, 7.519, 9.269], [9.401, 7.14, 5.775], [5.075, 1.674, 8.098], [7.195, 5.974, 13.688], [10.125, 9.466, 22.107], [2.765, 6.903, 16.838], [1.375, 6.5, 18.949], [6.625, 8.002, 20.713], [10.036, 6.148, 18.23], [3.125, 0.225, 20.527], [3.126, 2.75, 20.715], [8.375, 0.259, 22.482], [6.661, 5.708, 18.178], [4.722, 9.401, 18.021], [10.402, 4.443, 14.495], [8.374, 6.884, 21.003], [4.873, 5.51, 22.474], [4.418, 6.826, 14.532], [5.28, 2.699, 17.255], [3.125, 9.467, 22.108], [4.876, 8.318, 22.534], [10.123, 0.219, 20.524], [6.382, -0.095, 18.444], [8.068, 9.388, 18.01], [9.585, 7.652, 14.661], [3.013, 1.123, 14.198], [5.555, 5.897, 16.579], [8.351, 8.368, 16.163], [4.875, 0.26, 22.478], [3.125, 8.0, 20.716], [8.435, 6.118, 16.482], [6.626, 5.476, 20.522], [3.127, 5.641, 18.312], [4.875, 1.635, 21.008], [10.125, 2.745, 20.718], [6.625, 4.219, 22.104], [8.372, 3.069, 22.533], [4.873, 6.886, 21.005], [2.984, 2.78, 15.416], [8.374, 8.318, 22.53], [4.54, 7.77, 16.261], [4.914, 1.43, 18.948], [1.376, 3.066, 22.533], [10.025, 0.487, 16.972], [6.626, 9.468, 22.107], [10.126, 7.997, 20.715], [1.372, 5.508, 22.483], [10.198, 2.368, 17.833], [4.862, 6.55, 18.884], [10.128, 5.469, 20.522], [3.098, 0.274, 18.349], [3.119, 5.474, 20.524], [4.876, 3.069, 22.533], [1.014, 2.546, 15.908], [10.151, 9.874, 18.497], [1.374, 6.88, 21.008], [1.039, 9.791, 14.922], [9.02, 5.829, 14.481], [3.375, 9.205, 15.397], [1.376, 8.316, 22.535], [8.374, 5.51, 22.474], [6.427, 8.293, 15.709], [3.124, 4.218, 22.106], [8.374, 1.632, 21.008], [10.385, 4.327, 17.758], [3.413, 3.913, 17.374], [1.375, 1.632, 21.007], [6.625, 2.752, 20.713], [10.192, 8.059, 17.337], [6.516, 1.108, 16.898], [8.281, 6.711, 18.961], [6.628, 0.226, 20.526], [10.125, 4.217, 22.107], [1.373, 0.257, 22.479], [1.632, 9.472, 18.132], [9.018, 2.654, 15.835], [5.944, 7.822, 13.725], [5.064, 3.292, 15.357], [3.575, 1.345, 16.789], [1.497, 8.464, 16.376], [6.648, 3.813, 18.112], [8.482, 9.914, 14.96], [8.669, 1.536, 18.889], [3.485, 2.166, 12.566], [8.226, 0.938, 16.011], [1.296, 1.523, 18.842], [2.843, 3.719, 13.687], [9.981, 9.416, 13.839], [7.812, 6.586, 11.835], [3.081, 5.731, 13.557], [5.587, 5.148, 14.669]]}, "notes_on_the_results": {"known_limit": "The melt's height was fixed by an assumed volume for each oxide, mostly near its crystal's, so the added thickness largely repeats that input, and says little about which volumes suit a glass. Also, the blank's own HfO₂ opens about two Si–O–Si bridges a cell, and leaves about four more oxygens on one Si, so a gain in bridges against the blank needn't mean that a layer makes any. "}, "run_times": ["melt and quench of 2 cells with the learned potential PET-MAD, 64 runs (160 atoms): 1,959 to 4,689 s each on 4 vCPUs (AMD EPYC, Intel Xeon).", "r²SCAN relaxation, 128 runs (160 atoms): 95 to 532 s each on 16 vCPUs (AMD EPYC, Intel Xeon).", "HSE06 single point, 4 runs (160 atoms): 400 to 609 s each on 16 vCPUs (AMD EPYC, Intel Xeon)."]}